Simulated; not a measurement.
{"formula": "CaMgCu2", "space_group": "R-3m", "property": "optical response and colour of a metal", "method": {"name": "r²SCAN", "program": "dft", "known_error": "In our tests on 21 metals, its reflectance near 633 nm missed the measured one by 4 percentage points in the median, but by 19 to 28 in copper, TiN and AuAl₂, and in an earlier test by 38 in VN."}, "notes": ["The spectrum is that of independent particles, without local fields or spin–orbit coupling. The free electrons' damping isn't calculated, but taken as 0.1 eV. The transitions between bands are smeared by 0.1 eV, and their lifetimes, which would smooth peaks and dips, are left out.", "A reflectance is a flat surface's at normal incidence, and the colour is that of its mirror reflection in daylight. They and ε are means over polarisations. The film is free-standing and has that mean ε, and the sunlight is AM1.5G. The sphere is far smaller than the wavelength, and a value for a range is a mean over photon energy.", "r²SCAN puts the filled d bands of Cu too high, so any transitions from them begin too low, in a true metal by some tenths of an eV.", "The lowest plasmon is taken as the first energy at which ε₁ rises through zero with an ε₂ under 2, or under 5 if that zero is sharp. The strongest peak of energy loss can lie far higher. Over 8 eV ε₁ often grazes zero, so the plasmon can be many eV wide, and another zero could have counted. Its energy hasn't been tested against measurement."], "structure": {"cell": {"a": 4.417, "c": 14.714}, "sites": [["Ca", "3a", 0, 0, 0], ["Mg", "3b", 0, 0, 0.5], ["Cu", "6c", 0, 0, 0.1946]], "relaxed_in": "r²SCAN", "starting_structure": "a calculated one from the Alexandria database"}, "values": {"unscreened_plasma_energy_of_free_electrons_eV": 6.33, "least_unscreened_plasma_energy_over_polarisations_eV": 4.65, "polarisation_of_plasmon_and_onset": "across c", "lowest_plasmon_eV": 10.39, "interband_onset_eV": null, "reflectance_percent": {"450 nm": 63, "550 nm": 72, "633 nm": 74, "650 nm": 75}, "permittivity_at_633_nm": {"ε1": -11, "ε2": 5.5}, "interband_ε2": {"0.5 eV": 70, "0.75 eV": 39, "1 eV": 18, "1.25 eV": 10, "1.5 eV": 6.7, "2 eV": 4.8, "3 eV": 3.6, "5 eV": 3.7}, "plasmonic_quality_−ε1/ε2_at_633_nm": 2.0, "colour_CIELAB": {"L*": 88, "a*": -2, "b*": 7, "C*": 8}, "sunlight_absorbed_by_an_opaque_piece_percent": 23, "daylight_through_a_10_nm_film_percent": 52, "width_of_hyperbolic_range_eV": 0.0, "absorption_of_a_small_sphere_in_water_um2_per_um3": {"400 to 700 nm": 36, "700 to 1350 nm": 4.9}, "mean_interband_ε2_from_800_to_2500_nm": 26}, "ground_state": {"method": "r²SCAN", "program": "dft", "energy_above_hull_meV_per_atom": 69, "magnetic_order": "none"}, "notes_on_the_results": {"notes": ["The free electrons' plasma energy is 6.33 eV (7.0 across c and 4.7 along c). The plasmon is given for light polarised across c, where the crystal conducts best. With the transitions between bands, the lowest plasmon lies at 10.39 eV, where that polarisation's ε₁ rises through zero and ε₂, with the free electrons' part, is 0.74.", "Up to 8 eV, the mean ε₂ of the transitions between bands has a local peak of 4.6 at 3.8 eV. For light polarised across c, the ε₂ of the transitions between bands is already over 1 at 0.3 eV, the lowest energy that is looked at, so no onset is given. A clear window, in which it stays under 1 just above the plasmon, is looked for only where the plasmon lies under 5 eV.", "At 633 nm, by axis, ε is −16 + 3.8i across c and −1.4 + 8.8i along c. Depending on the polarisation, it reflects 90% across c and 44% along c, a contrast of 46 points.", "Between 0.5 and 5 eV, a small sphere of it in water absorbs with its most prominent peak at 3.26 eV, where its cross-section for each volume is 101 μm² per μm³ and ε is −3.3 + 2.8i for the polarisation that absorbs most. By 5 eV that cross-section has risen further, to 123. The sphere's plasmon needs ε₁ near −3.5 and a small ε₂.", "From 4.09 eV to 4.30 eV, ε₁ is negative for one polarisation and positive for another, and that is the widest of several such stretches. But to count as hyperbolic it has to be larger in size than ε₂ in both, and no such range is 0.05 eV wide. Within that stretch it comes nearest at 4.20 eV, where ε is −2.3 + 3.4i across c and 0.27 + 5.8i along c.", "The remaining notes are on the crystal's structure and ground state.", "Another structure of this formula, one from Alexandria in space group Pnma, lies 17 meV per atom below the crystal."]}, "run_times": {"this_property": ["r²SCAN single point with independent-particle optics (4 atoms, 700 k-points, 175-point k-mesh for the optics, 60 bands, k·p interpolation between the k-points): 50 s on 4 vCPUs (Intel Xeon)."]}}